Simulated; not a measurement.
{"molecule": "CaH2", "what": "The cross section and rate for the ionisation of calcium dihydride by electrons, with its polarisability, in the gas", "formula": "H2Ca", "about": "Each species is calculated as one molecule in vacuum, in its lowest form found. Molecules are chosen to fill series, and some have never been made.", "series": ["The ions of MH2, in the gas", "The ions of CaX2, in the gas"], "method": {"structure": "The lowest form found of the neutral, a singlet, from starts that the learned potential OrbMol-v2 proposed. It was relaxed in ωB97X-D3(BJ), in PySCF.", "cross_section": "The binary-encounter-Bethe (BEB) model of Kim and Rudd (Phys. Rev. A 50, 3954), a formula with no fitted constant, on the binding and kinetic energies of Hartree–Fock orbitals from PySCF 2.15.1. Those are in def2-TZVP. The level with the largest share (95%) of the orbital that ωB97X-D3(BJ)'s ion lacks is moved to ωB97M-V's vertical ionisation energy, as is any that lies above that, and the others keep Hartree–Fock's energies, which are often too deep. The rates depend strongly on those levels, so they're rougher than the peak. It's the total over all the ions that a collision gives, but leaves out excitation followed by autoionisation. Orbitals of like energies are listed together. Atoms beyond Ne have that basis uncontracted, and SBKJC core potentials, after Huo and Kim (Chem. Phys. Lett. 319, 576). Ionisation from those cores is left out.", "on_G₀W₀'s_levels": "The same sum, on ωB97X-D3(BJ)'s orbitals in that basis, with their binding energies from PySCF's G₀W₀ (density-fitted, by analytic continuation), and with no level moved. Each estimates a band of the photoelectron spectrum, without spin–orbit coupling, though beyond about 20 eV a real band often breaks up into satellites. Levels that DFT puts deeper than 40 eV only keep DFT's energies, and are marked so. A level's make-up is Löwdin's, in the free atoms' orbitals.", "dipole_and_polarisability": "ωB97M-V without its VV10 term, in PySCF, with all electrons in x2c-TZVPPall and diffuse functions. The polarisability is the electronic part alone, from the dipole in small static fields."}, "checks_against_measurements": ["On 13 measured peak cross sections of main-group molecules (etchants, CO2 and halides of Si, Ga, Ge and Sn), BEB on Hartree–Fock's levels is off by a mean of 1.54 Å² (20.6%), and it misses the limits that were set beforehand (20% in values, 50% in their differences, and 85% of those with the right sign). Its mean signed error is -9.8%, and its largest is 3.71 Å². Its differences between related molecules are 38% off, and 10 of the 11 that are clearly not zero have the right sign. On those 13, BEB on G₀W₀'s levels is off by 22.7%, and misses the limits too. On 7 more (alcohols, oxides of nitrogen and C2H2), which are too few to judge, the two are off by 12.5% and 20.6%, or 16.1% and 19.5% with a rough value for SiMe4.", "The rates, and the cross sections away from the peak, aren't checked.", "On 240 measured photoelectron bands up to 20 eV, of 50 small closed-shell molecules with no metal (matched in order), G₀W₀ is off by a mean of 0.24 eV (1.6%) and at most 1.0 eV, which passes the limit of 3% that was set beforehand. On 58 measured first bands of closed shells, many with heavy atoms, G₀W₀ is off by a mean of 0.15 eV (1.3%) and at most 0.5 eV, which passes the limit of 3% that was set beforehand. Radicals' aren't checked.", "On 16 measured polarisabilities (of hydrides, halides, three metallocenes and OsO4), ωB97M-V is off by a mean of 0.31 Å³ (3.6%), which passes the limit of 6% that was set beforehand, as do its trends. It had no case like this one, so this counts as unchecked."], "vertical_ionisation_energy_eV": {"ωB97M-V": 8.19, "PBE0-D3(BJ)": 7.77, "r²SCAN-D4": 7.56, "B2GP-PLYP-D3(BJ)": 7.93, "CCSD(T)": 8.19}, "Hartree–Fock_orbitals_[binding_eV,kinetic_eV,electrons]": [[8.6, 9.3, 2, "moved to the ionisation energy"], [9.9, 10.2, 2]], "BEB_cross_section_Å²": {"10 eV": 0.729, "12 eV": 1.9, "15 eV": 3.29, "20 eV": 4.72, "30 eV": 5.83, "50 eV": 5.89, "70 eV": 5.4, "100 eV": 4.67, "200 eV": 3.15, "500 eV": 1.63, "1000 eV": 0.942}, "its_peak": {"eV": 40, "Å²": 6.01}, "BEB_rate_coefficient_for_Maxwellian_electrons_m³_per_s": {"kT = 2 eV": {"value": 8.8e-16, "with_the_methods'_highest_and_lowest_ionisation_energies": [8.8e-16, 1.3e-15]}, "kT = 3 eV": {"value": 4.8e-15, "with_the_methods'_highest_and_lowest_ionisation_energies": [4.8e-15, 6.2e-15]}, "kT = 5 eV": {"value": 2.1e-14, "with_the_methods'_highest_and_lowest_ionisation_energies": [2e-14, 2.5e-14]}, "kT = 10 eV": {"value": 7e-14, "with_the_methods'_highest_and_lowest_ionisation_energies": [7e-14, 7.9e-14]}}, "on_G₀W₀'s_levels": {"G₀W₀_levels_[binding_eV,kinetic_eV,electrons,make-up]": [[8.3, 9.5, 2, "95% H 1s"], [9.6, 10.7, 2, "72% H 1s, 23% Ca 4s"]], "BEB_cross_section_Å²": {"10 eV": 0.77, "12 eV": 1.97, "15 eV": 3.37, "20 eV": 4.82, "30 eV": 5.92, "50 eV": 5.98, "70 eV": 5.48, "100 eV": 4.74, "200 eV": 3.19, "500 eV": 1.66, "1000 eV": 0.956}, "its_peak": {"eV": 39, "Å²": 6.11}, "BEB_rate_coefficient_for_Maxwellian_electrons_m³_per_s": {"kT = 2 eV": 8.9e-16, "kT = 3 eV": 4.9e-15, "kT = 5 eV": 2.1e-14, "kT = 10 eV": 7.1e-14}, "agreement": "Its first level, at 8.27 eV, is 1% above ωB97M-V's vertical ionisation energy. Its peak is 2% above that on Hartree–Fock's levels, and its rate at kT = 3 eV is 2% above theirs."}, "in_ωB97M-V": {"dipole_moment_D": 0.08, "mean_polarisability_Å³": 7.06}, "atoms_in_ωB97X-D3(BJ)_Å": "Ca 0.000 0.000 0.000; H -1.727 0.425 1.025; H 1.717 -0.445 -1.034", "run_times": ["ωB97X-D3(BJ) relaxations of a neutral species, with its vibrations, and its single points in four functionals and with spin–orbit coupling, and its ions at that structure, its Hartree–Fock orbitals and its dipole in small fields, in PySCF (3 atoms): 38 s on 4 vCPUs (AMD EPYC).", "ωB97X-D3(BJ) single points of a neutral and its cation, with the neutral's Hartree–Fock orbitals and G0W0 levels, in PySCF (3 atoms): 8 s on 4 vCPUs (AMD EPYC)."]}